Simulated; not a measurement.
{"material": "amorphous Tb₀.₇B₀.₃O₁.₅ on GaN", "family": "amorphous insulators on GaN and silicon carbide", "design": {"channel": "GaN", "host": "Tb", "guest": "B", "share": 0.3, "nitrogen": 0}, "what": "one periodic stack of amorphous Tb₀.₇B₀.₃O₁.₅ and GaN(0001), with two interfaces", "formula": "Ga120Tb31B13H18N120O75", "method": "Quenched from the melt with the learned potential PET-MAD, and partly relaxed in r²SCAN (our DFT code) with the channel's inner planes held. The barriers use this stack's line-up, HSE06 edges for the channel, and dielectric-dependent PBE0 edges for the vibrating glass. The channel is two mirrored halves, whose backs are capped with hydrogen and face each other across a gap.", "check_against_measurements": {"summary": "Barriers for holes were compared with 18 photoemission values from three groups, mostly of simple oxides on GaN. A change of insulator within one group's values was 0.63 eV off, against 1.03 eV for predicting no change, but among the metal oxides alone it was hardly better than predicting no change. Barriers for electrons failed the same check (1.6 eV off, no better than no change), and oxynitrides, the interface's own dipole and the other properties are unchecked.", "properties": {"barrier for holes": {"bar": "missed, with an error in a change of 0.63 eV, where 0.5 was allowed and predicting no change gives 1.03", "least_change_taken_as_resolved": "0.65 eV"}}, "failed": {"barrier for electrons": "an error in a change of 1.63 eV, against a bar of 0.50 and 1.60 for predicting no change"}}, "known_limit": "Against 12 measured cases on GaN and SiC, ten of this method's conduction edges were within about 0.8 eV, as often high as low. MgO's was about 3 eV too low, and that of an oxide of Al and Ti 1.5 eV too high. So a change in the barrier for electrons between insulators was no better than predicting none. Where our DFT code holds a lanthanide's 4f shell in the core, it uses pslibrary's PAW files with an added f projector. That projector was set by agreement with VASP, so a repeat in VASP isn't wholly independent.", "caveats": ["The learned potential treated Tb as Y. DFT has Tb with its 4f shell in the core, so the edges leave out any 4f levels.", "By our own rule, a cell is partly crystallised if its cations' strongest Bragg peak is over half a perfect crystal's. Glassy ones have 0.15 to 0.4 of it, and some lie between.", "The hybrid's gaps of these glasses can miss those of real films by about 2 eV either way. Silica's is 9.9 eV against a measured 8.9 (Afanas'ev and Stesmans, 2000), and MgO's barriers on GaN are 2.3 eV for holes and 0.1 for electrons, against a measured 1.2 and 2.8 (Supardan and colleagues, 2019)."], "quench_ps": 13.8, "partly_crystallised": false, "strongest_bragg_peak_of_the_cations": 0.187, "barriers_ev": {"electrons": 2.104, "holes": 1.079}, "r2scan_gap_at_one_k_point_ev": 2.338, "largest_force_left_ev_angstrom": 0.327, "structure_from_learned_potential": {"lattice_angstrom": [[9.567, 5.524, 0.0], [-9.567, 5.524, 0.0], [0.0, 0.0, 46.503]], "sites_fractional": [["Ga", 0.0002, 0.4964, 0.6041], ["Ga", 0.1648, 0.8258, 0.6042], ["Ga", 0.0118, 0.0009, 0.6037], ["Ga", 0.168, 0.3335, 0.6008], ["Ga", 0.3296, 0.6558, 0.601], ["Ga", 0.338, 0.1688, 0.6016], ["Ga", 0.492, 0.4941, 0.6055], ["Ga", 0.6649, 0.8317, 0.5956], ["Ga", 0.4991, 0.001, 0.6043], ["Ga", 0.6657, 0.33, 0.6026], ["Ga", 0.8326, 0.6684, 0.605], ["Ga", 0.8395, 0.169, 0.6052], ["N", 0.1663, 0.6621, 0.5891], ["N", 0.3312, 0.9966, 0.5897], ["N", 0.1709, 0.1675, 0.5887], ["N", 0.3356, 0.4965, 0.5869], ["N", 0.4972, 0.8318, 0.5896], ["N", 0.5032, 0.3366, 0.5891], ["N", 0.6618, 0.6616, 0.5905], ["N", 0.8371, 0.9984, 0.5909], ["N", 0.6695, 0.1636, 0.59], ["N", 0.832, 0.5001, 0.5908], ["N", 0.0002, 0.8298, 0.5894], ["N", 0.9992, 0.3311, 0.5887], ["Ga", 0.1658, 0.666, 0.5475], ["Ga", 0.3325, 0.999, 0.5478], ["Ga", 0.1675, 0.1669, 0.5471], ["Ga", 0.3341, 0.4994, 0.5464], ["Ga", 0.4977, 0.8335, 0.5467], ["Ga", 0.5005, 0.3343, 0.5474], ["Ga", 0.6659, 0.6632, 0.5473], ["Ga", 0.8362, 0.0024, 0.5473], ["Ga", 0.6673, 0.1663, 0.548], ["Ga", 0.8335, 0.5001, 0.5483], ["Ga", 0.0002, 0.8326, 0.5478], ["Ga", 0.9998, 0.3336, 0.5473], ["N", 0.0, 0.5, 0.5337], ["N", 0.1667, 0.8333, 0.5337], ["N", 0.0, 0.0, 0.5337], ["N", 0.1667, 0.3333, 0.5337], ["N", 0.3333, 0.6667, 0.5337], ["N", 0.3333, 0.1667, 0.5337], ["N", 0.5, 0.5, 0.5337], ["N", 0.6667, 0.8333, 0.5337], ["N", 0.5, 0.0, 0.5337], ["N", 0.6667, 0.3333, 0.5337], ["N", 0.8333, 0.6667, 0.5337], ["N", 0.8333, 0.1667, 0.5337], ["Ga", 0.0, 0.5, 0.4916], ["Ga", 0.1667, 0.8333, 0.4916], ["Ga", 0.0, 0.0, 0.4916], ["Ga", 0.1667, 0.3333, 0.4916], ["Ga", 0.3333, 0.6667, 0.4916], ["Ga", 0.3333, 0.1667, 0.4916], ["Ga", 0.5, 0.5, 0.4916], ["Ga", 0.6667, 0.8333, 0.4916], ["Ga", 0.5, 0.0, 0.4916], ["Ga", 0.6667, 0.3333, 0.4916], ["Ga", 0.8333, 0.6667, 0.4916], ["Ga", 0.8333, 0.1667, 0.4916], ["N", 0.1667, 0.6667, 0.4779], ["N", 0.3333, 1.0, 0.4779], ["N", 0.1667, 0.1667, 0.4779], ["N", 0.3333, 0.5, 0.4779], ["N", 0.5, 0.8333, 0.4779], ["N", 0.5, 0.3333, 0.4779], ["N", 0.6667, 0.6667, 0.4779], ["N", 0.8333, 1.0, 0.4779], ["N", 0.6667, 0.1667, 0.4779], ["N", 0.8333, 0.5, 0.4779], ["N", 0.0, 0.8333, 0.4779], ["N", 1.0, 0.3333, 0.4779], ["Ga", 0.1667, 0.6667, 0.4358], ["Ga", 0.3333, 1.0, 0.4358], ["Ga", 0.1667, 0.1667, 0.4358], ["Ga", 0.3333, 0.5, 0.4358], ["Ga", 0.5, 0.8333, 0.4358], ["Ga", 0.5, 0.3333, 0.4358], ["Ga", 0.6667, 0.6667, 0.4358], ["Ga", 0.8333, 1.0, 0.4358], ["Ga", 0.6667, 0.1667, 0.4358], ["Ga", 0.8333, 0.5, 0.4358], ["Ga", 0.0, 0.8333, 0.4358], ["Ga", 1.0, 0.3333, 0.4358], ["N", 0.0, 0.5, 0.422], ["N", 0.1667, 0.8333, 0.422], ["N", 0.0, 0.0, 0.422], ["N", 0.1667, 0.3333, 0.422], ["N", 0.3333, 0.6667, 0.422], ["N", 0.3333, 0.1667, 0.422], ["N", 0.5, 0.5, 0.422], ["N", 0.6667, 0.8333, 0.422], ["N", 0.5, 0.0, 0.422], ["N", 0.6667, 0.3333, 0.422], ["N", 0.8333, 0.6667, 0.422], ["N", 0.8333, 0.1667, 0.422], ["Ga", 0.0, 0.5, 0.3799], ["Ga", 0.1667, 0.8333, 0.3799], ["Ga", 0.0, 0.0, 0.3799], ["Ga", 0.1667, 0.3333, 0.3799], ["Ga", 0.3333, 0.6667, 0.3799], ["Ga", 0.3333, 0.1667, 0.3799], ["Ga", 0.5, 0.5, 0.3799], ["Ga", 0.6667, 0.8333, 0.3799], ["Ga", 0.5, 0.0, 0.3799], ["Ga", 0.6667, 0.3333, 0.3799], ["Ga", 0.8333, 0.6667, 0.3799], ["Ga", 0.8333, 0.1667, 0.3799], ["N", 0.1667, 0.6667, 0.3662], ["N", 0.3333, 1.0, 0.3662], ["N", 0.1667, 0.1667, 0.3662], ["N", 0.3333, 0.5, 0.3662], ["N", 0.5, 0.8333, 0.3662], ["N", 0.5, 0.3333, 0.3662], ["N", 0.6667, 0.6667, 0.3662], ["N", 0.8333, 1.0, 0.3662], ["N", 0.6667, 0.1667, 0.3662], ["N", 0.8333, 0.5, 0.3662], ["N", 0.0, 0.8333, 0.3662], ["N", 1.0, 0.3333, 0.3662], ["H", 0.3333, 1.0, 0.3443], ["H", 0.1667, 0.1667, 0.3443], ["H", 0.3333, 0.5, 0.3443], ["H", 0.5, 0.8333, 0.3443], ["H", 0.6667, 0.6667, 0.3443], ["H", 0.6667, 0.1667, 0.3443], ["H", 0.8333, 0.5, 0.3443], ["H", 0.0, 0.8333, 0.3443], ["H", 1.0, 0.3333, 0.3443], ["Ga", 0.0025, 0.5033, 0.9968], ["Ga", 0.1649, 0.8381, 0.0012], ["Ga", 0.002, 0.0097, 0.9997], ["Ga", 0.1664, 0.3329, 0.0014], ["Ga", 0.3326, 0.6662, 0.0022], ["Ga", 0.3362, 0.1692, 0.9978], ["Ga", 0.5016, 0.502, 0.0025], ["Ga", 0.6688, 0.8397, 0.9997], ["Ga", 0.4889, 0.9937, 0.0006], ["Ga", 0.6699, 0.3329, 0.9993], ["Ga", 0.8323, 0.667, 0.997], ["Ga", 0.8305, 0.1702, 0.0041], ["N", 0.1673, 0.67, 0.0134], ["N", 0.3302, 0.0032, 0.0146], ["N", 0.1724, 0.171, 0.0144], ["N", 0.3334, 0.4999, 0.0155], ["N", 0.4987, 0.8329, 0.0143], ["N", 0.5046, 0.3359, 0.0129], ["N", 0.6689, 0.6707, 0.0129], ["N", 0.8337, 0.0039, 0.015], ["N", 0.6563, 0.1621, 0.0143], ["N", 0.8347, 0.5018, 0.0127], ["N", 0.9954, 0.8358, 0.0123], ["N", 0.0029, 0.3386, 0.0138], ["Ga", 0.1662, 0.6666, 0.0556], ["Ga", 0.333, 0.0009, 0.056], ["Ga", 0.168, 0.1671, 0.0558], ["Ga", 0.3332, 0.4998, 0.0568], ["Ga", 0.5003, 0.8336, 0.056], ["Ga", 0.5004, 0.3326, 0.0554], ["Ga", 0.6681, 0.6678, 0.0554], ["Ga", 0.8337, 0.0, 0.0563], ["Ga", 0.6643, 0.166, 0.0562], ["Ga", 0.8339, 0.5006, 0.0548], ["Ga", 0.9987, 0.8334, 0.055], ["Ga", 0.0015, 0.3354, 0.0559], ["N", 0.0, 0.5, 0.0696], ["N", 0.1667, 0.8333, 0.0696], ["N", 0.0, 0.0, 0.0696], ["N", 0.1667, 0.3333, 0.0696], ["N", 0.3333, 0.6667, 0.0696], ["N", 0.3333, 0.1667, 0.0696], ["N", 0.5, 0.5, 0.0696], ["N", 0.6667, 0.8333, 0.0696], ["N", 0.5, 0.0, 0.0696], ["N", 0.6667, 0.3333, 0.0696], ["N", 0.8333, 0.6667, 0.0696], ["N", 0.8333, 0.1667, 0.0696], ["Ga", 0.0, 0.5, 0.1117], ["Ga", 0.1667, 0.8333, 0.1117], ["Ga", 0.0, 0.0, 0.1117], ["Ga", 0.1667, 0.3333, 0.1117], ["Ga", 0.3333, 0.6667, 0.1117], ["Ga", 0.3333, 0.1667, 0.1117], ["Ga", 0.5, 0.5, 0.1117], ["Ga", 0.6667, 0.8333, 0.1117], ["Ga", 0.5, 0.0, 0.1117], ["Ga", 0.6667, 0.3333, 0.1117], ["Ga", 0.8333, 0.6667, 0.1117], ["Ga", 0.8333, 0.1667, 0.1117], ["N", 0.1667, 0.6667, 0.1255], ["N", 0.3333, 1.0, 0.1255], ["N", 0.1667, 0.1667, 0.1255], ["N", 0.3333, 0.5, 0.1255], ["N", 0.5, 0.8333, 0.1255], ["N", 0.5, 0.3333, 0.1255], ["N", 0.6667, 0.6667, 0.1255], ["N", 0.8333, 1.0, 0.1255], ["N", 0.6667, 0.1667, 0.1255], ["N", 0.8333, 0.5, 0.1255], ["N", 0.0, 0.8333, 0.1255], ["N", 1.0, 0.3333, 0.1255], ["Ga", 0.1667, 0.6667, 0.1675], ["Ga", 0.3333, 1.0, 0.1675], ["Ga", 0.1667, 0.1667, 0.1675], ["Ga", 0.3333, 0.5, 0.1675], ["Ga", 0.5, 0.8333, 0.1675], ["Ga", 0.5, 0.3333, 0.1675], ["Ga", 0.6667, 0.6667, 0.1675], ["Ga", 0.8333, 1.0, 0.1675], ["Ga", 0.6667, 0.1667, 0.1675], ["Ga", 0.8333, 0.5, 0.1675], ["Ga", 0.0, 0.8333, 0.1675], ["Ga", 1.0, 0.3333, 0.1675], ["N", 0.0, 0.5, 0.1813], ["N", 0.1667, 0.8333, 0.1813], ["N", 0.0, 0.0, 0.1813], ["N", 0.1667, 0.3333, 0.1813], ["N", 0.3333, 0.6667, 0.1813], ["N", 0.3333, 0.1667, 0.1813], ["N", 0.5, 0.5, 0.1813], ["N", 0.6667, 0.8333, 0.1813], ["N", 0.5, 0.0, 0.1813], ["N", 0.6667, 0.3333, 0.1813], ["N", 0.8333, 0.6667, 0.1813], ["N", 0.8333, 0.1667, 0.1813], ["Ga", 0.0, 0.5, 0.2234], ["Ga", 0.1667, 0.8333, 0.2234], ["Ga", 0.0, 0.0, 0.2234], ["Ga", 0.1667, 0.3333, 0.2234], ["Ga", 0.3333, 0.6667, 0.2234], ["Ga", 0.3333, 0.1667, 0.2234], ["Ga", 0.5, 0.5, 0.2234], ["Ga", 0.6667, 0.8333, 0.2234], ["Ga", 0.5, 0.0, 0.2234], ["Ga", 0.6667, 0.3333, 0.2234], ["Ga", 0.8333, 0.6667, 0.2234], ["Ga", 0.8333, 0.1667, 0.2234], ["N", 0.1667, 0.6667, 0.2372], ["N", 0.3333, 1.0, 0.2372], ["N", 0.1667, 0.1667, 0.2372], ["N", 0.3333, 0.5, 0.2372], ["N", 0.5, 0.8333, 0.2372], ["N", 0.5, 0.3333, 0.2372], ["N", 0.6667, 0.6667, 0.2372], ["N", 0.8333, 1.0, 0.2372], ["N", 0.6667, 0.1667, 0.2372], ["N", 0.8333, 0.5, 0.2372], ["N", 0.0, 0.8333, 0.2372], ["N", 1.0, 0.3333, 0.2372], ["H", 0.3333, 1.0, 0.2591], ["H", 0.1667, 0.1667, 0.2591], ["H", 0.3333, 0.5, 0.2591], ["H", 0.5, 0.8333, 0.2591], ["H", 0.6667, 0.6667, 0.2591], ["H", 0.6667, 0.1667, 0.2591], ["H", 0.8333, 0.5, 0.2591], ["H", 0.0, 0.8333, 0.2591], ["H", 1.0, 0.3333, 0.2591], ["O", 0.6502, 0.9094, 0.6714], ["Tb", 0.9737, 0.6404, 0.6703], ["O", 0.619, 0.3468, 0.8603], ["O", 0.3156, 0.307, 0.8924], ["O", 0.1598, 0.8036, 0.6434], ["O", 0.8373, 0.6548, 0.8202], ["O", 0.3149, 0.1057, 0.8103], ["O", 0.3117, 0.8896, 0.6956], ["O", 0.21, 0.1504, 0.6993], ["O", 0.3418, 0.6249, 0.6397], ["O", 0.8519, 0.2497, 0.7561], ["O", 0.0137, 0.0694, 0.963], ["O", 0.4751, 0.6645, 0.8342], ["Tb", 0.642, 0.4983, 0.9316], ["Tb", 0.393, 0.2338, 0.8567], ["Tb", 0.9923, 0.9284, 0.8769], ["O", 0.0419, 0.502, 0.7823], ["O", 0.8268, 0.6929, 0.6441], ["Tb", 0.0196, 0.6748, 0.7998], ["O", 0.3722, 0.1801, 0.6413], ["O", 0.2896, 0.8223, 0.9218], ["Tb", 0.7796, 0.3187, 0.8781], ["O", 0.8067, 0.5238, 0.9007], ["O", 0.4722, 0.5016, 0.9609], ["Tb", 0.2201, 0.9923, 0.6702], ["Tb", 0.2529, 0.7784, 0.8721], ["Tb", 0.0446, 0.3672, 0.674], ["Tb", 0.9603, 0.2816, 0.7989], ["O", 0.497, 0.224, 0.6843], ["O", 0.3462, 0.175, 0.959], ["O", 0.8481, 0.323, 0.6964], ["B", 0.1774, 0.0277, 0.8194], ["B", 0.5103, 0.0339, 0.8599], ["O", 0.8905, 0.0631, 0.7925], ["B", 0.0889, 0.122, 0.7125], ["O", 0.493, 0.9939, 0.6434], ["O", 0.8205, 0.6533, 0.9568], ["Tb", 0.5301, 0.6643, 0.748], ["O", 0.4669, 0.5513, 0.791], ["B", 0.2547, 0.3849, 0.7556], ["O", 0.4084, 0.0531, 0.8718], ["Tb", 0.8474, 0.8588, 0.8067], ["O", 0.3501, 0.628, 0.9621], ["B", 0.0848, 0.4472, 0.8517], ["O", 0.0473, 0.0336, 0.7375], ["O", 0.0958, 0.5851, 0.7042], ["Tb", 0.243, 0.1231, 0.7641], ["Tb", 0.9076, 0.7905, 0.7323], ["O", 0.7796, 0.2412, 0.9203], ["Tb", 0.6912, 0.1454, 0.6715], ["O", 0.6637, 0.0263, 0.7168], ["Tb", 0.3604, 0.5143, 0.8747], ["Tb", 0.4088, 0.8011, 0.6688], ["O", 0.821, 0.5767, 0.7121], ["Tb", 0.7071, 0.5714, 0.8604], ["O", 0.4576, 0.9124, 0.8432], ["O", 0.0032, 0.1709, 0.7049], ["O", 0.2092, 0.7354, 0.8221], ["O", 0.0132, 0.5242, 0.9585], ["B", 0.3196, 0.4857, 0.6509], ["O", 0.8182, 0.2013, 0.9658], ["O", 0.2209, 0.3772, 0.9609], ["O", 0.63, 0.2925, 0.6419], ["Tb", 0.8543, 0.8863, 0.6656], ["B", 0.7642, 0.2646, 0.9482], ["O", 0.0038, 0.8465, 0.6902], ["B", 0.642, 0.8904, 0.703], ["O", 0.293, 0.477, 0.6817], ["O", 0.1719, 0.8494, 0.961], ["O", 0.4451, 0.4738, 0.6446], ["O", 0.862, 0.1781, 0.6443], ["O", 0.7534, 0.7899, 0.7649], ["Tb", 1.0, 0.6633, 0.9305], ["O", 0.4745, 0.4547, 0.8376], ["O", 0.3258, 0.3267, 0.742], ["Tb", 0.401, 0.368, 0.6949], ["O", 0.5767, 0.5827, 0.8953], ["Tb", 0.9253, 0.4561, 0.7354], ["O", 0.0478, 0.7303, 0.7534], ["O", 0.9442, 0.3773, 0.8444], ["O", 0.2862, 0.5184, 0.7491], ["O", 0.0102, 0.0764, 0.9064], ["Tb", 0.2014, 0.1961, 0.9337], ["B", 0.6905, 0.4912, 0.7247], ["Tb", 0.8504, 0.0584, 0.7449], ["O", 0.1417, 0.5333, 0.875], ["O", 0.9927, 0.4914, 0.6431], ["B", 0.3462, 0.5019, 0.9606], ["O", 0.4165, 0.7256, 0.8883], ["B", 0.5011, 0.2333, 0.655], ["O", 0.1892, 0.3683, 0.639], ["Tb", 0.4932, 0.8087, 0.9322], ["O", 0.1722, 0.4248, 0.8338], ["O", 0.1456, 0.0587, 0.8454], ["Tb", 0.252, 0.7679, 0.7331], ["Tb", 0.4057, 0.9475, 0.7978], ["O", 0.082, 0.9325, 0.8], ["O", 0.0436, 0.0106, 0.6422], ["O", 0.3627, 0.0249, 0.7542], ["Tb", 0.6055, 0.1575, 0.7458], ["O", 0.5025, 0.7759, 0.7111], ["O", 0.7609, 0.8693, 0.7113], ["Tb", 0.6137, 0.8624, 0.8641], ["O", 0.1604, 0.3065, 0.7767], ["O", 0.6505, 0.099, 0.8638], ["B", 0.2957, 0.8768, 0.9483], ["O", 0.6747, 0.8738, 0.9616], ["Tb", 0.8401, 0.0526, 0.9355], ["B", 0.4788, 0.5565, 0.8198], ["O", 0.7935, 0.8366, 0.8532], ["O", 0.4263, 0.9356, 0.9619], ["O", 0.6768, 0.9281, 0.9062], ["O", 0.5881, 0.5261, 0.7208], ["O", 0.3874, 0.7753, 0.7706], ["O", 0.6912, 0.3286, 0.9584], ["Tb", 0.2686, 0.5835, 0.7965], ["O", 0.0647, 0.7881, 0.8876], ["O", 0.6813, 0.3867, 0.7419], ["O", 0.6074, 0.098, 0.7875]]}, "structure_after_r2scan": {"lattice_angstrom": [[9.567, 5.524, 0.0], [-9.567, 5.524, 0.0], [0.0, 0.0, 46.503]], "sites_fractional": [["Ga", 0.9989, 0.4966, 0.6045], ["Ga", 0.1663, 0.8282, 0.6046], ["Ga", 0.0139, 0.0008, 0.6039], ["Ga", 0.1672, 0.3336, 0.6009], ["Ga", 0.3288, 0.6559, 0.6009], ["Ga", 0.3371, 0.1699, 0.6025], ["Ga", 0.4919, 0.4947, 0.6053], ["Ga", 0.6653, 0.8315, 0.5965], ["Ga", 0.4983, 0.0009, 0.604], ["Ga", 0.666, 0.3308, 0.6029], ["Ga", 0.8342, 0.6711, 0.6059], ["Ga", 0.8401, 0.1676, 0.6045], ["N", 0.1656, 0.6629, 0.5893], ["N", 0.3318, 0.9991, 0.5899], ["N", 0.1717, 0.169, 0.5887], ["N", 0.3352, 0.4969, 0.5869], ["N", 0.4973, 0.8319, 0.5898], ["N", 0.5028, 0.3364, 0.5894], ["N", 0.6622, 0.6617, 0.5907], ["N", 0.8382, 0.9974, 0.5907], ["N", 0.6696, 0.164, 0.5901], ["N", 0.8316, 0.5012, 0.591], ["N", 0.0019, 0.8302, 0.5893], ["N", 0.9992, 0.3323, 0.5887], ["Ga", 0.1655, 0.6661, 0.5477], ["Ga", 0.3323, 0.9995, 0.5479], ["Ga", 0.1678, 0.1672, 0.5472], ["Ga", 0.334, 0.4993, 0.5464], ["Ga", 0.498, 0.8335, 0.5469], ["Ga", 0.5004, 0.3341, 0.5477], ["Ga", 0.6661, 0.6633, 0.5476], ["Ga", 0.8362, 0.0019, 0.5474], ["Ga", 0.6673, 0.1665, 0.548], ["Ga", 0.8334, 0.5006, 0.5486], ["Ga", 0.0004, 0.8325, 0.548], ["Ga", 0.9999, 0.334, 0.5474], ["N", 0.0, 0.5, 0.5337], ["N", 0.1667, 0.8333, 0.5337], ["N", 0.0, 0.0, 0.5337], ["N", 0.1667, 0.3333, 0.5337], ["N", 0.3333, 0.6667, 0.5337], ["N", 0.3333, 0.1667, 0.5337], ["N", 0.5, 0.5, 0.5337], ["N", 0.6667, 0.8333, 0.5337], ["N", 0.5, 0.0, 0.5337], ["N", 0.6667, 0.3333, 0.5337], ["N", 0.8333, 0.6667, 0.5337], ["N", 0.8333, 0.1667, 0.5337], ["Ga", 0.0, 0.5, 0.4916], ["Ga", 0.1667, 0.8333, 0.4916], ["Ga", 0.0, 0.0, 0.4916], ["Ga", 0.1667, 0.3333, 0.4916], ["Ga", 0.3333, 0.6667, 0.4916], ["Ga", 0.3333, 0.1667, 0.4916], ["Ga", 0.5, 0.5, 0.4916], ["Ga", 0.6667, 0.8333, 0.4916], ["Ga", 0.5, 0.0, 0.4916], ["Ga", 0.6667, 0.3333, 0.4916], ["Ga", 0.8333, 0.6667, 0.4916], ["Ga", 0.8333, 0.1667, 0.4916], ["N", 0.1667, 0.6667, 0.4779], ["N", 0.3333, 1.0, 0.4779], ["N", 0.1667, 0.1667, 0.4779], ["N", 0.3333, 0.5, 0.4779], ["N", 0.5, 0.8333, 0.4779], ["N", 0.5, 0.3333, 0.4779], ["N", 0.6667, 0.6667, 0.4779], ["N", 0.8333, 1.0, 0.4779], ["N", 0.6667, 0.1667, 0.4779], ["N", 0.8333, 0.5, 0.4779], ["N", 0.0, 0.8333, 0.4779], ["N", 1.0, 0.3333, 0.4779], ["Ga", 0.1667, 0.6667, 0.4358], ["Ga", 0.3333, 1.0, 0.4358], ["Ga", 0.1667, 0.1667, 0.4358], ["Ga", 0.3333, 0.5, 0.4358], ["Ga", 0.5, 0.8333, 0.4358], ["Ga", 0.5, 0.3333, 0.4358], ["Ga", 0.6667, 0.6667, 0.4358], ["Ga", 0.8333, 1.0, 0.4358], ["Ga", 0.6667, 0.1667, 0.4358], ["Ga", 0.8333, 0.5, 0.4358], ["Ga", 0.0, 0.8333, 0.4358], ["Ga", 1.0, 0.3333, 0.4358], ["N", 0.0, 0.5, 0.422], ["N", 0.1667, 0.8333, 0.422], ["N", 0.0, 0.0, 0.422], ["N", 0.1667, 0.3333, 0.422], ["N", 0.3333, 0.6667, 0.422], ["N", 0.3333, 0.1667, 0.422], ["N", 0.5, 0.5, 0.422], ["N", 0.6667, 0.8333, 0.422], ["N", 0.5, 0.0, 0.422], ["N", 0.6667, 0.3333, 0.422], ["N", 0.8333, 0.6667, 0.422], ["N", 0.8333, 0.1667, 0.422], ["Ga", 0.0, 0.5, 0.3799], ["Ga", 0.1667, 0.8333, 0.3799], ["Ga", 0.0, 0.0, 0.3799], ["Ga", 0.1667, 0.3333, 0.3799], ["Ga", 0.3333, 0.6667, 0.3799], ["Ga", 0.3333, 0.1667, 0.3799], ["Ga", 0.5, 0.5, 0.3799], ["Ga", 0.6667, 0.8333, 0.3799], ["Ga", 0.5, 0.0, 0.3799], ["Ga", 0.6667, 0.3333, 0.3799], ["Ga", 0.8333, 0.6667, 0.3799], ["Ga", 0.8333, 0.1667, 0.3799], ["N", 0.1667, 0.6667, 0.3662], ["N", 0.3333, 1.0, 0.3662], ["N", 0.1667, 0.1667, 0.3662], ["N", 0.3333, 0.5, 0.3662], ["N", 0.5, 0.8333, 0.3662], ["N", 0.5, 0.3333, 0.3662], ["N", 0.6667, 0.6667, 0.3662], ["N", 0.8333, 1.0, 0.3662], ["N", 0.6667, 0.1667, 0.3662], ["N", 0.8333, 0.5, 0.3662], ["N", 0.0, 0.8333, 0.3662], ["N", 1.0, 0.3333, 0.3662], ["H", 0.3333, 1.0, 0.3443], ["H", 0.1667, 0.1667, 0.3443], ["H", 0.3333, 0.5, 0.3443], ["H", 0.5, 0.8333, 0.3443], ["H", 0.6667, 0.6667, 0.3443], ["H", 0.6667, 0.1667, 0.3443], ["H", 0.8333, 0.5, 0.3443], ["H", 0.0, 0.8333, 0.3443], ["H", 1.0, 0.3333, 0.3443], ["Ga", 0.0026, 0.5022, 0.9973], ["Ga", 0.1654, 0.8373, 0.0017], ["Ga", 0.003, 0.0092, 0.9992], ["Ga", 0.1674, 0.3332, 0.0015], ["Ga", 0.3338, 0.6664, 0.002], ["Ga", 0.3369, 0.1688, 0.9978], ["Ga", 0.5028, 0.5023, 0.0025], ["Ga", 0.6702, 0.8412, 0.9995], ["Ga", 0.4894, 0.9934, 0.0005], ["Ga", 0.6704, 0.3324, 0.9994], ["Ga", 0.8326, 0.6663, 0.9971], ["Ga", 0.831, 0.1702, 0.0042], ["N", 0.1683, 0.6693, 0.0136], ["N", 0.3311, 0.003, 0.0147], ["N", 0.1728, 0.171, 0.0142], ["N", 0.3347, 0.5004, 0.0154], ["N", 0.4997, 0.8331, 0.0142], ["N", 0.5054, 0.3362, 0.013], ["N", 0.6696, 0.6714, 0.0127], ["N", 0.8355, 0.0047, 0.0149], ["N", 0.6567, 0.1617, 0.0144], ["N", 0.8349, 0.5013, 0.0129], ["N", 0.9959, 0.8354, 0.0124], ["N", 0.0037, 0.338, 0.0141], ["Ga", 0.1663, 0.6665, 0.0556], ["Ga", 0.3333, 0.001, 0.056], ["Ga", 0.1678, 0.1669, 0.0556], ["Ga", 0.3333, 0.4998, 0.0568], ["Ga", 0.5004, 0.8336, 0.0559], ["Ga", 0.5005, 0.3327, 0.0553], ["Ga", 0.6682, 0.668, 0.0553], ["Ga", 0.834, 0.0001, 0.0561], ["Ga", 0.6641, 0.1659, 0.0562], ["Ga", 0.8339, 0.5006, 0.0549], ["Ga", 0.9985, 0.8334, 0.055], ["Ga", 0.0016, 0.3354, 0.056], ["N", 0.0, 0.5, 0.0696], ["N", 0.1667, 0.8333, 0.0696], ["N", 0.0, 0.0, 0.0696], ["N", 0.1667, 0.3333, 0.0696], ["N", 0.3333, 0.6667, 0.0696], ["N", 0.3333, 0.1667, 0.0696], ["N", 0.5, 0.5, 0.0696], ["N", 0.6667, 0.8333, 0.0696], ["N", 0.5, 0.0, 0.0696], ["N", 0.6667, 0.3333, 0.0696], ["N", 0.8333, 0.6667, 0.0696], ["N", 0.8333, 0.1667, 0.0696], ["Ga", 0.0, 0.5, 0.1117], ["Ga", 0.1667, 0.8333, 0.1117], ["Ga", 0.0, 0.0, 0.1117], ["Ga", 0.1667, 0.3333, 0.1117], ["Ga", 0.3333, 0.6667, 0.1117], ["Ga", 0.3333, 0.1667, 0.1117], ["Ga", 0.5, 0.5, 0.1117], ["Ga", 0.6667, 0.8333, 0.1117], ["Ga", 0.5, 0.0, 0.1117], ["Ga", 0.6667, 0.3333, 0.1117], ["Ga", 0.8333, 0.6667, 0.1117], ["Ga", 0.8333, 0.1667, 0.1117], ["N", 0.1667, 0.6667, 0.1255], ["N", 0.3333, 1.0, 0.1255], ["N", 0.1667, 0.1667, 0.1255], ["N", 0.3333, 0.5, 0.1255], ["N", 0.5, 0.8333, 0.1255], ["N", 0.5, 0.3333, 0.1255], ["N", 0.6667, 0.6667, 0.1255], ["N", 0.8333, 1.0, 0.1255], ["N", 0.6667, 0.1667, 0.1255], ["N", 0.8333, 0.5, 0.1255], ["N", 0.0, 0.8333, 0.1255], ["N", 1.0, 0.3333, 0.1255], ["Ga", 0.1667, 0.6667, 0.1675], ["Ga", 0.3333, 1.0, 0.1675], ["Ga", 0.1667, 0.1667, 0.1675], ["Ga", 0.3333, 0.5, 0.1675], ["Ga", 0.5, 0.8333, 0.1675], ["Ga", 0.5, 0.3333, 0.1675], ["Ga", 0.6667, 0.6667, 0.1675], ["Ga", 0.8333, 1.0, 0.1675], ["Ga", 0.6667, 0.1667, 0.1675], ["Ga", 0.8333, 0.5, 0.1675], ["Ga", 0.0, 0.8333, 0.1675], ["Ga", 1.0, 0.3333, 0.1675], ["N", 0.0, 0.5, 0.1813], ["N", 0.1667, 0.8333, 0.1813], ["N", 0.0, 0.0, 0.1813], ["N", 0.1667, 0.3333, 0.1813], ["N", 0.3333, 0.6667, 0.1813], ["N", 0.3333, 0.1667, 0.1813], ["N", 0.5, 0.5, 0.1813], ["N", 0.6667, 0.8333, 0.1813], ["N", 0.5, 0.0, 0.1813], ["N", 0.6667, 0.3333, 0.1813], ["N", 0.8333, 0.6667, 0.1813], ["N", 0.8333, 0.1667, 0.1813], ["Ga", 0.0, 0.5, 0.2234], ["Ga", 0.1667, 0.8333, 0.2234], ["Ga", 0.0, 0.0, 0.2234], ["Ga", 0.1667, 0.3333, 0.2234], ["Ga", 0.3333, 0.6667, 0.2234], ["Ga", 0.3333, 0.1667, 0.2234], ["Ga", 0.5, 0.5, 0.2234], ["Ga", 0.6667, 0.8333, 0.2234], ["Ga", 0.5, 0.0, 0.2234], ["Ga", 0.6667, 0.3333, 0.2234], ["Ga", 0.8333, 0.6667, 0.2234], ["Ga", 0.8333, 0.1667, 0.2234], ["N", 0.1667, 0.6667, 0.2372], ["N", 0.3333, 1.0, 0.2372], ["N", 0.1667, 0.1667, 0.2372], ["N", 0.3333, 0.5, 0.2372], ["N", 0.5, 0.8333, 0.2372], ["N", 0.5, 0.3333, 0.2372], ["N", 0.6667, 0.6667, 0.2372], ["N", 0.8333, 1.0, 0.2372], ["N", 0.6667, 0.1667, 0.2372], ["N", 0.8333, 0.5, 0.2372], ["N", 0.0, 0.8333, 0.2372], ["N", 1.0, 0.3333, 0.2372], ["H", 0.3333, 1.0, 0.2591], ["H", 0.1667, 0.1667, 0.2591], ["H", 0.3333, 0.5, 0.2591], ["H", 0.5, 0.8333, 0.2591], ["H", 0.6667, 0.6667, 0.2591], ["H", 0.6667, 0.1667, 0.2591], ["H", 0.8333, 0.5, 0.2591], ["H", 0.0, 0.8333, 0.2591], ["H", 1.0, 0.3333, 0.2591], ["O", 0.6428, 0.8944, 0.6711], ["Tb", 0.9825, 0.6513, 0.6704], ["O", 0.6221, 0.3442, 0.8587], ["O", 0.3206, 0.3096, 0.8916], ["O", 0.1719, 0.8104, 0.6439], ["O", 0.8629, 0.6614, 0.8212], ["O", 0.3066, 0.1258, 0.8109], ["O", 0.2961, 0.8738, 0.6974], ["O", 0.2175, 0.1554, 0.7062], ["O", 0.3338, 0.6225, 0.6397], ["O", 0.8653, 0.2536, 0.7572], ["O", 0.0153, 0.0638, 0.9621], ["O", 0.4741, 0.6691, 0.8338], ["Tb", 0.6407, 0.4937, 0.9312], ["Tb", 0.3989, 0.2423, 0.8558], ["Tb", 0.979, 0.9233, 0.8781], ["O", 0.0548, 0.507, 0.7823], ["O", 0.839, 0.7068, 0.6444], ["Tb", 0.046, 0.6901, 0.7981], ["O", 0.3741, 0.1867, 0.6425], ["O", 0.2854, 0.8119, 0.923], ["Tb", 0.7852, 0.3194, 0.8781], ["O", 0.8073, 0.5191, 0.9003], ["O", 0.4736, 0.5005, 0.961], ["Tb", 0.2272, 0.998, 0.6724], ["Tb", 0.2472, 0.7806, 0.873], ["Tb", 0.0373, 0.3615, 0.6744], ["Tb", 0.9866, 0.2933, 0.7995], ["O", 0.4954, 0.2064, 0.6847], ["O", 0.3473, 0.1736, 0.9593], ["O", 0.8304, 0.3062, 0.6987], ["B", 0.1687, 0.0233, 0.8147], ["B", 0.5002, 0.0354, 0.8592], ["O", 0.8948, 0.0663, 0.7968], ["B", 0.0777, 0.1135, 0.7122], ["O", 0.4887, 0.9941, 0.6433], ["O", 0.8203, 0.649, 0.957], ["Tb", 0.5515, 0.6514, 0.7439], ["O", 0.487, 0.5725, 0.7901], ["B", 0.2768, 0.4242, 0.7553], ["O", 0.396, 0.0505, 0.8716], ["Tb", 0.8699, 0.8634, 0.8088], ["O", 0.3538, 0.6287, 0.962], ["B", 0.091, 0.4419, 0.8536], ["O", 0.0327, 0.0481, 0.7391], ["O", 0.0899, 0.5584, 0.7022], ["Tb", 0.2523, 0.1623, 0.761], ["Tb", 0.9261, 0.8032, 0.7343], ["O", 0.7748, 0.2367, 0.9206], ["Tb", 0.6904, 0.1357, 0.6703], ["O", 0.655, 0.02, 0.7134], ["Tb", 0.3635, 0.5201, 0.8742], ["Tb", 0.4025, 0.8006, 0.6684], ["O", 0.8376, 0.5906, 0.7099], ["Tb", 0.7159, 0.5741, 0.8598], ["O", 0.4558, 0.9276, 0.8392], ["O", 0.9932, 0.135, 0.6947], ["O", 0.1904, 0.7022, 0.8294], ["O", 0.0113, 0.5157, 0.959], ["B", 0.3148, 0.4859, 0.6508], ["O", 0.8188, 0.2019, 0.9661], ["O", 0.2229, 0.3773, 0.9611], ["O", 0.6309, 0.2905, 0.6422], ["Tb", 0.8684, 0.9149, 0.6677], ["B", 0.7625, 0.2625, 0.9486], ["O", 0.0124, 0.8647, 0.6915], ["B", 0.6318, 0.8817, 0.703], ["O", 0.2907, 0.4762, 0.6817], ["O", 0.1712, 0.8447, 0.9618], ["O", 0.4423, 0.4757, 0.6443], ["O", 0.8624, 0.1674, 0.6435], ["O", 0.7632, 0.7908, 0.7667], ["Tb", 0.0005, 0.6592, 0.9311], ["O", 0.4901, 0.4677, 0.8364], ["O", 0.3558, 0.3821, 0.7398], ["Tb", 0.4027, 0.3674, 0.6917], ["O", 0.5789, 0.5809, 0.8954], ["Tb", 0.9312, 0.4605, 0.7371], ["O", 0.0468, 0.7103, 0.7493], ["O", 0.9515, 0.3643, 0.8454], ["O", 0.302, 0.5576, 0.751], ["O", 0.0151, 0.0888, 0.9051], ["Tb", 0.2053, 0.1987, 0.9331], ["B", 0.708, 0.5011, 0.7211], ["Tb", 0.8021, 0.0297, 0.7529], ["O", 0.1414, 0.521, 0.878], ["O", 0.9851, 0.4882, 0.6434], ["B", 0.3482, 0.5018, 0.9607], ["O", 0.4214, 0.7362, 0.8867], ["B", 0.5029, 0.2269, 0.6554], ["O", 0.1861, 0.3671, 0.6392], ["Tb", 0.4977, 0.81, 0.9313], ["O", 0.1848, 0.4289, 0.8353], ["O", 0.0958, 0.0105, 0.8389], ["Tb", 0.2521, 0.7266, 0.7319], ["Tb", 0.429, 0.9926, 0.7937], ["O", 0.1017, 0.9363, 0.7912], ["O", 0.0575, 0.014, 0.6417], ["O", 0.4128, 0.1116, 0.7557], ["Tb", 0.6211, 0.1757, 0.7379], ["O", 0.4896, 0.7704, 0.7124], ["O", 0.7399, 0.8531, 0.7144], ["Tb", 0.6144, 0.8715, 0.8619], ["O", 0.189, 0.3349, 0.776], ["O", 0.6382, 0.0969, 0.8661], ["B", 0.2944, 0.8706, 0.949], ["O", 0.6774, 0.878, 0.9615], ["Tb", 0.8435, 0.0576, 0.9348], ["B", 0.4921, 0.5695, 0.819], ["O", 0.7819, 0.8215, 0.8526], ["O", 0.4269, 0.9332, 0.962], ["O", 0.6879, 0.9208, 0.9047], ["O", 0.5998, 0.5228, 0.7138], ["O", 0.3189, 0.791, 0.7763], ["O", 0.6892, 0.3261, 0.9586], ["Tb", 0.2836, 0.6045, 0.8004], ["O", 0.0619, 0.7932, 0.8899], ["O", 0.6986, 0.4069, 0.7412], ["O", 0.6191, 0.044, 0.7735]]}, "definitions": "The barrier for holes is the channel's valence edge less the insulator's, and that for electrons is the insulator's conduction edge less the channel's. By our own rule, the glass's valence edge passes over one filled level for every 20 anions, which in oxides usually puts it 0.2 to 0.7 eV under the highest, and with nitrogen can put it further. Its conduction edge passes over up to as many empty levels that are spread over fewer than ten atoms.", "run_times": ["r²SCAN and HSE06 on the channel's crystal in our DFT code (4 atoms): 11 s on 16 vCPUs (Intel Xeon).", "melt, quench and vibrations of the glass with PET-MAD, 6 runs (100 atoms): 920 to 1,463 s each on 4 vCPUs (AMD EPYC, Intel Xeon).", "r²SCAN relaxation of the glass in our DFT code, 6 runs (100 atoms): 214 to 857 s each on 16 vCPUs (Intel Xeon).", "levels of the glass in our DFT code, once with HSE06 and twice with dielectric-dependent PBE0, 6 runs (100 atoms): 254 to 576 s each on 16 vCPUs (Intel Xeon).", "melt and quench of the insulator on the channel with PET-MAD, 10 runs (287 atoms): 824 to 1,952 s each on 16 vCPUs (AMD EPYC, Intel Xeon).", "r²SCAN relaxation of the stack in our DFT code, 10 runs (377 atoms): 427 to 1,241 s each on 16 vCPUs (Intel Xeon)."]}